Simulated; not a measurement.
{"formula": "Ca2AgCoN2", "space_group": "Pmmm", "property": "electric field gradients and quadrupole couplings", "method": {"name": "r²SCAN", "program": "dft", "known_error": "In our tests on 74 crystals, none a known magnet or with a U, 83 quadrupole couplings lay typically 10% from the measured ones, but small ones can be far off, and in four salts with nearly degenerate d orbitals Fe's Mössbauer splittings were mostly 1.6 to 3 times too large."}, "notes": ["The gradients are for atoms at rest. Vzz is the tensor's principal value of largest size. A coupling is the size of eQVzz/h, for the isotope's tabulated quadrupole moment Q (Stone, IAEA, INDC(NDS)-0833, 2021). A site's number counts its element's sites in the structure's order.", "The gradients are those of the magnetic state, whose order, uneven filling of the orbitals or slight distortion can give a site a gradient or an asymmetry that the structure's symmetry forbids. Where it makes a site's atoms differ, the largest is given. An NQR line leaves out the hyperfine field of that order, which would split it.", "The remaining notes are on the crystal's structure and ground state.", "r²SCAN can choose the wrong magnetic order, or give one to a crystal that really has none."], "caution": "Some of these results are doubtful; see the notes after them.", "values": {"sites": {"Ag": {"Vzz_1e21_V_per_m2": -24.0, "asymmetry": 0.34}, "Ca": {"Vzz_1e21_V_per_m2": 2.05, "asymmetry": 0.46, "isotope": "43Ca", "quadrupole_coupling_size_MHz": 2.02, "highest_NQR_line_MHz": 0.424}, "Co": {"Vzz_1e21_V_per_m2": -1.77, "asymmetry": 0.89, "Vzz_axis": "along c", "isotope": "59Co", "quadrupole_coupling_size_MHz": 17.9, "highest_NQR_line_MHz": 3.51}, "N1": {"Vzz_1e21_V_per_m2": -3.82, "asymmetry": 0.11, "isotope": "14N", "quadrupole_coupling_size_MHz": 1.89, "highest_NQR_line_MHz": 1.47}, "N2": {"Vzz_1e21_V_per_m2": 7.02, "asymmetry": 0.05, "isotope": "14N", "quadrupole_coupling_size_MHz": 3.47, "highest_NQR_line_MHz": 2.65}}}, "structure": {"cell": {"a": 3.513, "b": 4.108, "c": 6.709}, "sites": [["Ag", "1a", 0, 0, 0], ["Ca", "2t", 0.5, 0.5, 0.2504], ["Co", "1c", 0, 0, 0.5], ["N", "1d", 0.5, 0, 0.5], ["N", "1e", 0, 0.5, 0]], "relaxed_in": "r²SCAN", "starting_structure": "a calculated one from the Open Quantum Materials Database"}, "ground_state": {"method": "r²SCAN", "program": "dft", "energy_above_hull_meV_per_atom": 130, "magnetic_order": "antiferromagnetic"}, "notes_on_the_results": {"notes": ["By Löwdin's projections, Co's d orbitals hold 7.69 electrons, and dxy + dx²−y² − (dxz + dyz)/2 − dz² is −0.56, with z along the axis of Vzz. These counts move charge from anions to cations, so they compare only between sites with like neighbours, and to about 0.03 electron. A positive imbalance makes Vzz more positive, but uneven p orbitals, which aren't counted, often outweigh it.", "Where the asymmetry is near 1, Vzz's sign and axis say little.", "The remaining notes are on the crystal's structure and ground state.", "Without a U, the gap in r²SCAN of a compound with moments on an open d shell can be several times too narrow."]}, "run_times": {"this_property": ["r²SCAN single point with electric field gradients (12 atoms, 192 k-points, spin-polarised): 65 s on 4 vCPUs (Intel Xeon).", "r²SCAN single point (12 atoms, 192 k-points, spin-polarised): 70 s on 4 vCPUs (Intel Xeon).", "Together these used 9.0 vCPU-minutes."]}}